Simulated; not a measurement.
{"formula": "Ca2TiVO6", "space_group": "C2/m", "property": "orbital make-up of the electronic states", "method": {"name": "r²SCAN+U (U = 1.4 eV on Ti and 1 eV on V), with Löwdin's projections of the states", "program": "our DFT code", "known_error": "In our tests on eleven compounds of Cr to Ni, VASP's U, which acts on other orbitals than our DFT code's, gave the d states 1 to 9 points more of the valence edge, in one made the lowest empty state another band's, and moved the d states' centre up by up to 0.4 eV and the anion's p down by up to 0.6 in the five where those were compared, while another choice of orbitals often changes a share by 10 to 60% of itself."}, "notes": ["Our DFT code projects the states on free atoms' orbitals, made orthogonal by Löwdin's method, and our own script averages over energy, so counts and shares are approximate.", "A shell's centre is the mean energy of the middle 80% of its filled states, over all its element's atoms, and its marks are the means around their 10% and 90% points. Its count includes its share of the bonds, so a formally empty shell has one too.", "What a shell has below the lowest energy that is counted, as in the 2s bands of N, O and F, is left out, so its count can be short.", "Energies are from the valence-band top, and states are counted down to −12 eV. A shell may have gaps between its marks, so its centre is a mean and needn't be a level. Weight in a distant band can pull a mark far out, and the centre too.", "The U lowers the filled states of the shell that it acts on and raises the empty ones, so these figures depend on its size.", "The shares of the highest filled and the lowest empty state are means over any states that are degenerate with them. Those within 0.3 eV can differ, since a flatter band nearby can outweigh that state.", "The rest of the states lies in shells that aren't named, such as most elements' outer s, or in no orbital, as between the atoms. Most metals' empty p shells aren't projected on, so their neighbours' counts and shares take in part of that weight.", "The empty d shell of Ca is projected on for the shares, and not for the counts.", "The d shell of Ca is wide enough to take in part of the neighbours' states, so its weight in the filled states can be too high.", "The remaining notes are on the crystal's structure and ground state.", "r²SCAN+U can choose the wrong magnetic order, or give one to a crystal that really has none.", "A U can give moments to a compound with one d electron that really has none, as it does the metal SrVO₃, and VO₂, whose ions really pair."], "caution": "The crystal's structure or ground state is in some doubt; see the notes after the results.", "structure": {"cell": {"a": 9.222, "b": 5.422, "c": 5.431, "beta": 125.8}, "sites": [["Ca", "4i", 0.2499, 0, 0.7628], ["Ti", "2a", 0, 0, 0], ["V", "2d", 0, 0.5, 0.5], ["O", "4i", 0.2576, 0, 0.3388], ["O", "8j", 0.0447, 0.2493, 0.7963]], "relaxed_in": "r²SCAN+U (U = 1.4 eV on Ti and 1 eV on V)", "starting_structure": "a calculated one from the Alexandria database"}, "values": {"filled_shells": {"Ti 3d": {"electrons_per_atom": 1.9, "centre_eV": -4.51, "lower_mark_eV": -5.7, "upper_mark_eV": -2.5}, "V 3d": {"electrons_per_atom": 2.9, "centre_eV": -3.79, "lower_mark_eV": -5.7, "upper_mark_eV": -0.1}, "O 2p": {"electrons_per_atom": 5.1, "centre_eV": -3.55, "lower_mark_eV": -5.5, "upper_mark_eV": -1.8}}, "shares_within_0.3_eV_of_the_valence_band_top_percent": {"V 3d": 64, "O 2p": 29, "Ti 3d": 4, "Ca 3d": 2, "the rest": 2}, "shares_within_0.3_eV_of_the_conduction_band_bottom_percent": {"V 3d": 67, "Ti 3d": 22, "O 2p": 9, "Ca 3d": 1, "the rest": 1}, "shares_of_the_highest_filled_state_percent": {"V 3d": 61, "O 2p": 33, "Ti 3d": 3, "Ca 3d": 2, "the rest": 2}, "shares_of_the_lowest_empty_state_percent": {"V 3d": 68, "Ti 3d": 24, "O 2p": 5, "Ca 3d": 1}}, "ground_state": {"method": "r²SCAN+U", "program": "our DFT code", "energy_above_hull_meV_per_atom": 17, "magnetic_order": "antiferromagnetic"}, "notes_on_the_results": {"notes": ["The remaining notes are on the crystal's structure and ground state.", "Another structure of this formula, one from Alexandria in space group P2_1/c, lies 11 meV per atom below the crystal.", "The electrons with a U may settle in several states, and this is the lowest that a search found in this cell."]}, "run_times": {"this_property": ["Our DFT code, r²SCAN+U single point with density of states, 2 runs (20 atoms, 144 k-points, 968-point k-mesh for the density of states, spin-polarised): 93 s to 2.2 min each on 16 vCPUs (AMD EPYC).", "Of these, the runs added for the analysis of the shells (methods run: r²SCAN+U) used 25 vCPU-minutes.", "Of these, the runs added for the analysis of the band edges (methods run: r²SCAN+U) used 35 vCPU-minutes.", "A calculation may also rest on runs that weren't added for it."]}}